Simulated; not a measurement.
{"formula": "RaCoOsO6", "space_group": "P312", "property": "a calculation that gave no result", "of": {"calculation": "magnetocrystalline anisotropy", "settings": {"functional": "r2SCAN", "self-consistent": false}}, "method": {"name": "magnetocrystalline anisotropy, for the crystal as relaxed in r²SCAN+U (U = 2.3 eV on Co)", "program": "dft"}, "notes": ["The remaining notes are on the crystal's structure and ground state.", "Nearly all the compounds of Ra from which the hull is built are copies of like elements' compounds, so a missing competing phase is likelier than usual.", "With spin–orbit coupling a gap in r²SCAN+U is usually too narrow, so it needn't be nearer the real one than the gap without.", "The magnetic orders were compared without spin–orbit coupling, which is strong on Os, and can change which is lowest.", "r²SCAN+U can choose the wrong magnetic order, or give one to a crystal that really has none."], "caution": "The crystal's structure or ground state is in some doubt; see the notes after the results.", "structure": {"cell": {"a": 5.101, "c": 5.827}, "sites": [["Ra", "1a", 0, 0, 0], ["Co", "1d", "1/3", "2/3", 0.5], ["Os", "1f", "2/3", "1/3", 0.5], ["O", "6l", -0.0009, 0.397, 0.6818]], "relaxed_in": "r²SCAN+U (U = 2.3 eV on Co)", "starting_structure": "a guess, made by putting other elements into another crystal's structure, with its cell estimated from like compounds, by learned potentials and a fit to DFT's volumes"}, "ground_state": {"method": "r²SCAN+U", "program": "dft", "energy_above_hull_meV_per_atom": 12, "magnetic_order": "antiferromagnetic"}, "notes_on_the_results": {"notes": ["The anisotropy is not settled, since second variation couldn't be solved, and self-consistent runs alone aren't made for an order of so low a symmetry. The finest k-mesh has 75 points, with a smearing of 0.05 eV.", "The remaining notes are on the crystal's structure and ground state.", "The crystal has moments on Os, which has no U, and in our tests on such compounds the gap in r²SCAN+U was typically a third of HSE06's."]}, "run_times": {"this_calculation": ["r²SCAN single point with force-theorem magnetic anisotropy, stopped by an error (18 atoms, 75 k-points, spin-polarised): 2.4 min on 16 vCPUs (Intel Xeon).", "r²SCAN single point (18 atoms, 75 k-points, spin-polarised): 74 s on 16 vCPUs (Intel Xeon).", "pymatgen, Ewald sums of magnetic dipoles: 1 s on 4 vCPUs (Intel Xeon).", "Together these used 58 vCPU-minutes."]}}